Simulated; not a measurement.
{"formula": "La4B2CI5", "space_group": "C2/m", "property": "surface energy and work function", "of": {"face": "(2 0 -1)", "terminations": ["I (out of La2I), with LaI at 1.61 Å, I at 2.77 Å, La at 3.07 Å, C at 3.47 Å, C at 4.61 Å, La at 5.01 Å, I at 5.31 Å, I at 5.86 Å, LaI at 6.47 Å, La2I at 8.09 Å and I at 9.15 Å beneath it as cut", "I, with 2 La (out of La2I) at 2.24 Å and I at 3.29 Å beneath it as cut"]}, "method": {"name": "r²SCAN+rVV10 on a slab", "program": "dft", "known_error": "In our r²SCAN tests, work functions were 0.2 eV too low on average and up to 0.7 (37 faces of 16 crystals), and five elements' mean surface energies within 21% of measurement; compounds' are untested."}, "notes": ["The surface stress is rough: in our test on one face of a metal, it went from 0.8 to 1.9 N/m with the mesh and the thickness.", "The cut isn't flat, but goes round some atoms.", "The cut breaks 6.1 La–I (3.41 to 3.63 Å) bonds per nm², for the two new faces together.", "The slab's two sides differ, so its energy and stress are their means, and any pair of numbers is in the order of the terminations.", "The slab is bare and stoichiometric. A learned potential (PET-OMat) chose its cut and starting positions, from which r²SCAN+rVV10 relaxed it, with its middle held. A reconstruction may have been missed, and no other thickness was tried.", "The values leave out spin–orbit coupling."], "caution": "Some of these results are doubtful; see the notes after them.", "structure": {"cell": {"a": 23.518, "b": 4.277, "c": 18.871, "beta": 125.72}, "sites": [["La", "4i", 0.0049, 0, 0.5924], ["La", "4i", 0.0116, 0, 0.8734], ["La", "4i", 0.3426, 0, 0.3955], ["La", "4i", 0.3693, 0, 0.8972], ["B", "4g", 0, 0.1851, 0], ["B", "4i", 0.4964, 0, 0.0493], ["C", "4i", 0.4636, 0, 0.4758], ["I", "4i", 0.1615, 0, 0.2582], ["I", "4i", 0.1617, 0, 0.4794], ["I", "4i", 0.1792, 0, 0.7504], ["I", "4i", 0.1811, 0, 0.0172], ["I", "4i", 0.4836, 0, 0.2635]], "relaxed_in": "r²SCAN+rVV10", "starting_structure": "a calculated one from the Materials Project", "slab": {"atoms": 24, "thickness_A": 11.7, "surface_cell": {"a": 4.28, "b": 15.49, "gamma": 82.1}}}, "values": {"mean_surface_energy_J_per_m2": 0.32, "work_function_eV": [3.75, 2.58], "mean_tensile_surface_stress_averaged_over_directions_N_per_m": -0.1, "outer_atoms_move_out_from_slab_middle_A": [{"I": 0.03}, {"I": 0.01}]}, "ground_state": {"method": "r²SCAN+rVV10", "program": "dft", "energy_above_hull_meV_per_atom": 3, "magnetic_order": "none"}, "notes_on_the_results": {"notes": ["The atoms of so soft a crystal can stay where the learned potential left them, with forces under the limit, so the outer atoms' moves are unsure.", "The final run, on a finer mesh than the relaxation's, leaves forces of up to 0.08 eV/Å, so the moves are rough."]}, "run_times": {"this_property": ["The learned potential PET-OMat, first guess at the structure, which DFT may not use (24 atoms): 9 s on 4 vCPUs (Intel Xeon).", "The learned potential PET-OMat, screening and relaxations of candidate slabs, 3 runs (at most 112 atoms): from 90 s (1 face) to 7.1 min (13 faces) on 16 vCPUs, summing to 10 min.", "r²SCAN+rVV10 relaxation in a fixed cell, 3 runs (cell with vacuum): from 2.4 min (48 atoms, 18 k-points, 6 steps) to 3.1 min (24 atoms, 36 k-points, 6 steps) on 16 vCPUs (Intel Xeon), summing to 8.3 min.", "r²SCAN+rVV10 single point, 6 runs: from 75 s (48 atoms, 39 k-points, cell with vacuum) to 6.0 min (24 atoms, 325 k-points) on 16 vCPUs (Intel Xeon), summing to 23 min.", "Together these used 11 vCPU-hours.", "These runs were for 3 cuts of its faces together."]}}